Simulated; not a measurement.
{"material": "amorphous Si₀.₇Ca₀.₃O₁.₀₃N₀.₄₄ on GaN", "family": "amorphous insulators on GaN and silicon carbide", "design": {"channel": "GaN", "host": "Si", "guest": "Ca", "share": 0.3, "nitrogen": 0.3}, "what": "one periodic stack of amorphous Si₀.₇Ca₀.₃O₁.₀₃N₀.₄₄ and GaN(0001), with two interfaces", "formula": "Ca15Ga120H18N144O58Si35", "method": "Quenched from the melt with the learned potential PET-MAD, and partly relaxed in r²SCAN with the channel's inner planes held. The barriers use this stack's line-up, HSE06 edges for the channel, and dielectric-dependent PBE0 edges for the vibrating glass. The channel is two mirrored halves, whose backs are capped with hydrogen and face each other across a gap.", "check_against_measurements": {"summary": "Barriers for holes were compared with 18 photoemission values from three groups, mostly of simple oxides on GaN. A change of insulator within one group's values was 0.63 eV off, against 1.03 eV for predicting no change, but among the metal oxides alone it was hardly better than predicting no change. Barriers for electrons failed the same check (1.6 eV off, no better than no change), and oxynitrides, the interface's own dipole and the other properties are unchecked.", "properties": {"barrier for holes": {"bar": "missed, with an error in a change of 0.63 eV, where 0.5 was allowed and predicting no change gives 1.03", "least_change_taken_as_resolved": "0.65 eV"}}, "failed": {"barrier for electrons": "an error in a change of 1.63 eV, against a bar of 0.50 and 1.60 for predicting no change"}}, "known_limit": "Against 12 measured cases on GaN and SiC, ten of this method's conduction edges were within about 0.8 eV, as often high as low. MgO's was about 3 eV too low, and that of an oxide of Al and Ti 1.5 eV too high. So a change in the barrier for electrons between insulators was no better than predicting none.", "caveats": ["By our own rule, a cell is partly crystallised if its cations' strongest Bragg peak is over half a perfect crystal's. Glassy ones have 0.15 to 0.4 of it, and some lie between.", "The hybrid's gaps of these glasses can miss those of real films by about 2 eV either way. Silica's is 9.9 eV against a measured 8.9 (Afanas'ev and Stesmans, 2000), and MgO's barriers on GaN are 2.3 eV for holes and 0.1 for electrons, against a measured 1.2 and 2.8 (Supardan and colleagues, 2019)."], "against_photoemission": "This very pair wasn't compared. In the check's SiO₂ on GaN, the barrier for holes is within 0.1 eV of the median of 2 series of measurements (whose values span 1.2 eV). Nitrogen moves the valence edge, and this design may miss by another amount.", "quench_ps": 13.8, "partly_crystallised": false, "strongest_bragg_peak_of_the_cations": 0.219, "barriers_ev": {"electrons": 3.488, "holes": -0.257}, "r2scan_gap_at_one_k_point_ev": 0.671, "largest_force_left_ev_angstrom": 0.106, "structure_from_learned_potential": {"lattice_angstrom": [[9.567, 5.524, 0.0], [-9.567, 5.524, 0.0], [0.0, 0.0, 46.998]], "sites_fractional": [["Ga", 0.0007, 0.4993, 0.5959], ["Ga", 0.1693, 0.8381, 0.5962], ["Ga", 0.008, 0.0096, 0.5962], ["Ga", 0.1642, 0.3322, 0.5975], ["Ga", 0.3239, 0.6554, 0.6002], ["Ga", 0.3335, 0.1707, 0.5963], ["Ga", 0.5052, 0.502, 0.602], ["Ga", 0.6656, 0.8339, 0.5904], ["Ga", 0.4939, 0.9893, 0.5987], ["Ga", 0.6583, 0.3215, 0.5968], ["Ga", 0.8435, 0.6792, 0.5961], ["Ga", 0.8317, 0.1714, 0.5942], ["N", 0.1674, 0.6689, 0.5838], ["N", 0.3371, 0.0032, 0.5837], ["N", 0.169, 0.1721, 0.5816], ["N", 0.3378, 0.4985, 0.5854], ["N", 0.4922, 0.8226, 0.5842], ["N", 0.5031, 0.3394, 0.5835], ["N", 0.6687, 0.6675, 0.5846], ["N", 0.8342, 0.0016, 0.5837], ["N", 0.6588, 0.1583, 0.582], ["N", 0.8297, 0.4993, 0.5858], ["N", 0.0059, 0.8418, 0.5814], ["N", 0.0, 0.3341, 0.5818], ["Ga", 0.1673, 0.6673, 0.542], ["Ga", 0.3342, 0.0011, 0.542], ["Ga", 0.1675, 0.168, 0.541], ["Ga", 0.3346, 0.4997, 0.5431], ["Ga", 0.4966, 0.8319, 0.5415], ["Ga", 0.5003, 0.3346, 0.5422], ["Ga", 0.6659, 0.6639, 0.5416], ["Ga", 0.8354, 0.0015, 0.5409], ["Ga", 0.6648, 0.1656, 0.5412], ["Ga", 0.8326, 0.4992, 0.5424], ["Ga", 0.0014, 0.8349, 0.5409], ["Ga", 0.0011, 0.3338, 0.541], ["N", 0.0, 0.5, 0.5281], ["N", 0.1667, 0.8333, 0.5281], ["N", 0.0, 0.0, 0.5281], ["N", 0.1667, 0.3333, 0.5281], ["N", 0.3333, 0.6667, 0.5281], ["N", 0.3333, 0.1667, 0.5281], ["N", 0.5, 0.5, 0.5281], ["N", 0.6667, 0.8333, 0.5281], ["N", 0.5, 0.0, 0.5281], ["N", 0.6667, 0.3333, 0.5281], ["N", 0.8333, 0.6667, 0.5281], ["N", 0.8333, 0.1667, 0.5281], ["Ga", 0.0, 0.5, 0.4865], ["Ga", 0.1667, 0.8333, 0.4865], ["Ga", 0.0, 0.0, 0.4865], ["Ga", 0.1667, 0.3333, 0.4865], ["Ga", 0.3333, 0.6667, 0.4865], ["Ga", 0.3333, 0.1667, 0.4865], ["Ga", 0.5, 0.5, 0.4865], ["Ga", 0.6667, 0.8333, 0.4865], ["Ga", 0.5, 0.0, 0.4865], ["Ga", 0.6667, 0.3333, 0.4865], ["Ga", 0.8333, 0.6667, 0.4865], ["Ga", 0.8333, 0.1667, 0.4865], ["N", 0.1667, 0.6667, 0.4729], ["N", 0.3333, 1.0, 0.4729], ["N", 0.1667, 0.1667, 0.4729], ["N", 0.3333, 0.5, 0.4729], ["N", 0.5, 0.8333, 0.4729], ["N", 0.5, 0.3333, 0.4729], ["N", 0.6667, 0.6667, 0.4729], ["N", 0.8333, 1.0, 0.4729], ["N", 0.6667, 0.1667, 0.4729], ["N", 0.8333, 0.5, 0.4729], ["N", 0.0, 0.8333, 0.4729], ["N", 1.0, 0.3333, 0.4729], ["Ga", 0.1667, 0.6667, 0.4312], ["Ga", 0.3333, 1.0, 0.4312], ["Ga", 0.1667, 0.1667, 0.4312], ["Ga", 0.3333, 0.5, 0.4312], ["Ga", 0.5, 0.8333, 0.4312], ["Ga", 0.5, 0.3333, 0.4312], ["Ga", 0.6667, 0.6667, 0.4312], ["Ga", 0.8333, 1.0, 0.4312], ["Ga", 0.6667, 0.1667, 0.4312], ["Ga", 0.8333, 0.5, 0.4312], ["Ga", 0.0, 0.8333, 0.4312], ["Ga", 1.0, 0.3333, 0.4312], ["N", 0.0, 0.5, 0.4176], ["N", 0.1667, 0.8333, 0.4176], ["N", 0.0, 0.0, 0.4176], ["N", 0.1667, 0.3333, 0.4176], ["N", 0.3333, 0.6667, 0.4176], ["N", 0.3333, 0.1667, 0.4176], ["N", 0.5, 0.5, 0.4176], ["N", 0.6667, 0.8333, 0.4176], ["N", 0.5, 0.0, 0.4176], ["N", 0.6667, 0.3333, 0.4176], ["N", 0.8333, 0.6667, 0.4176], ["N", 0.8333, 0.1667, 0.4176], ["Ga", 0.0, 0.5, 0.376], ["Ga", 0.1667, 0.8333, 0.376], ["Ga", 0.0, 0.0, 0.376], ["Ga", 0.1667, 0.3333, 0.376], ["Ga", 0.3333, 0.6667, 0.376], ["Ga", 0.3333, 0.1667, 0.376], ["Ga", 0.5, 0.5, 0.376], ["Ga", 0.6667, 0.8333, 0.376], ["Ga", 0.5, 0.0, 0.376], ["Ga", 0.6667, 0.3333, 0.376], ["Ga", 0.8333, 0.6667, 0.376], ["Ga", 0.8333, 0.1667, 0.376], ["N", 0.1667, 0.6667, 0.3623], ["N", 0.3333, 1.0, 0.3623], ["N", 0.1667, 0.1667, 0.3623], ["N", 0.3333, 0.5, 0.3623], ["N", 0.5, 0.8333, 0.3623], ["N", 0.5, 0.3333, 0.3623], ["N", 0.6667, 0.6667, 0.3623], ["N", 0.8333, 1.0, 0.3623], ["N", 0.6667, 0.1667, 0.3623], ["N", 0.8333, 0.5, 0.3623], ["N", 0.0, 0.8333, 0.3623], ["N", 1.0, 0.3333, 0.3623], ["H", 0.3333, 1.0, 0.3406], ["H", 0.1667, 0.1667, 0.3406], ["H", 0.3333, 0.5, 0.3406], ["H", 0.5, 0.8333, 0.3406], ["H", 0.6667, 0.6667, 0.3406], ["H", 0.6667, 0.1667, 0.3406], ["H", 0.8333, 0.5, 0.3406], ["H", 0.0, 0.8333, 0.3406], ["H", 1.0, 0.3333, 0.3406], ["Ga", 0.0037, 0.4992, 0.9978], ["Ga", 0.171, 0.8371, 0.0021], ["Ga", 0.9994, 0.9967, 0.0015], ["Ga", 0.1621, 0.3252, 0.0003], ["Ga", 0.3378, 0.6707, 0.0015], ["Ga", 0.3363, 0.1654, 0.0022], ["Ga", 0.4935, 0.4995, 0.0007], ["Ga", 0.6685, 0.8378, 0.0007], ["Ga", 0.5025, 0.0033, 0.9994], ["Ga", 0.6683, 0.3357, 0.9959], ["Ga", 0.8288, 0.6677, 0.0021], ["Ga", 0.8334, 0.1659, 0.0013], ["N", 0.1683, 0.6665, 0.0125], ["N", 0.3376, 0.9998, 0.0153], ["N", 0.1687, 0.1634, 0.0145], ["N", 0.3262, 0.4981, 0.0134], ["N", 0.5013, 0.8367, 0.0139], ["N", 0.5036, 0.3375, 0.0127], ["N", 0.6596, 0.6655, 0.0142], ["N", 0.8332, 0.0008, 0.0155], ["N", 0.6672, 0.17, 0.0125], ["N", 0.8361, 0.5008, 0.0115], ["N", 0.0013, 0.8311, 0.0146], ["N", 0.9999, 0.3349, 0.0136], ["Ga", 0.1663, 0.666, 0.0551], ["Ga", 0.3345, 0.0, 0.0561], ["Ga", 0.1669, 0.1661, 0.0558], ["Ga", 0.3322, 0.4994, 0.0555], ["Ga", 0.5008, 0.8346, 0.0556], ["Ga", 0.5016, 0.3343, 0.0548], ["Ga", 0.6654, 0.6667, 0.0557], ["Ga", 0.8332, 0.0002, 0.0561], ["Ga", 0.6665, 0.1674, 0.0546], ["Ga", 0.8335, 0.4991, 0.0542], ["Ga", 0.0003, 0.8335, 0.0559], ["Ga", 0.0001, 0.3339, 0.0552], ["N", 0.0, 0.5, 0.0689], ["N", 0.1667, 0.8333, 0.0689], ["N", 0.0, 0.0, 0.0689], ["N", 0.1667, 0.3333, 0.0689], ["N", 0.3333, 0.6667, 0.0689], ["N", 0.3333, 0.1667, 0.0689], ["N", 0.5, 0.5, 0.0689], ["N", 0.6667, 0.8333, 0.0689], ["N", 0.5, 0.0, 0.0689], ["N", 0.6667, 0.3333, 0.0689], ["N", 0.8333, 0.6667, 0.0689], ["N", 0.8333, 0.1667, 0.0689], ["Ga", 0.0, 0.5, 0.1105], ["Ga", 0.1667, 0.8333, 0.1105], ["Ga", 0.0, 0.0, 0.1105], ["Ga", 0.1667, 0.3333, 0.1105], ["Ga", 0.3333, 0.6667, 0.1105], ["Ga", 0.3333, 0.1667, 0.1105], ["Ga", 0.5, 0.5, 0.1105], ["Ga", 0.6667, 0.8333, 0.1105], ["Ga", 0.5, 0.0, 0.1105], ["Ga", 0.6667, 0.3333, 0.1105], ["Ga", 0.8333, 0.6667, 0.1105], ["Ga", 0.8333, 0.1667, 0.1105], ["N", 0.1667, 0.6667, 0.1241], ["N", 0.3333, 1.0, 0.1241], ["N", 0.1667, 0.1667, 0.1241], ["N", 0.3333, 0.5, 0.1241], ["N", 0.5, 0.8333, 0.1241], ["N", 0.5, 0.3333, 0.1241], ["N", 0.6667, 0.6667, 0.1241], ["N", 0.8333, 1.0, 0.1241], ["N", 0.6667, 0.1667, 0.1241], ["N", 0.8333, 0.5, 0.1241], ["N", 0.0, 0.8333, 0.1241], ["N", 1.0, 0.3333, 0.1241], ["Ga", 0.1667, 0.6667, 0.1658], ["Ga", 0.3333, 1.0, 0.1658], ["Ga", 0.1667, 0.1667, 0.1658], ["Ga", 0.3333, 0.5, 0.1658], ["Ga", 0.5, 0.8333, 0.1658], ["Ga", 0.5, 0.3333, 0.1658], ["Ga", 0.6667, 0.6667, 0.1658], ["Ga", 0.8333, 1.0, 0.1658], ["Ga", 0.6667, 0.1667, 0.1658], ["Ga", 0.8333, 0.5, 0.1658], ["Ga", 0.0, 0.8333, 0.1658], ["Ga", 1.0, 0.3333, 0.1658], ["N", 0.0, 0.5, 0.1794], ["N", 0.1667, 0.8333, 0.1794], ["N", 0.0, 0.0, 0.1794], ["N", 0.1667, 0.3333, 0.1794], ["N", 0.3333, 0.6667, 0.1794], ["N", 0.3333, 0.1667, 0.1794], ["N", 0.5, 0.5, 0.1794], ["N", 0.6667, 0.8333, 0.1794], ["N", 0.5, 0.0, 0.1794], ["N", 0.6667, 0.3333, 0.1794], ["N", 0.8333, 0.6667, 0.1794], ["N", 0.8333, 0.1667, 0.1794], ["Ga", 0.0, 0.5, 0.221], ["Ga", 0.1667, 0.8333, 0.221], ["Ga", 0.0, 0.0, 0.221], ["Ga", 0.1667, 0.3333, 0.221], ["Ga", 0.3333, 0.6667, 0.221], ["Ga", 0.3333, 0.1667, 0.221], ["Ga", 0.5, 0.5, 0.221], ["Ga", 0.6667, 0.8333, 0.221], ["Ga", 0.5, 0.0, 0.221], ["Ga", 0.6667, 0.3333, 0.221], ["Ga", 0.8333, 0.6667, 0.221], ["Ga", 0.8333, 0.1667, 0.221], ["N", 0.1667, 0.6667, 0.2347], ["N", 0.3333, 1.0, 0.2347], ["N", 0.1667, 0.1667, 0.2347], ["N", 0.3333, 0.5, 0.2347], ["N", 0.5, 0.8333, 0.2347], ["N", 0.5, 0.3333, 0.2347], ["N", 0.6667, 0.6667, 0.2347], ["N", 0.8333, 1.0, 0.2347], ["N", 0.6667, 0.1667, 0.2347], ["N", 0.8333, 0.5, 0.2347], ["N", 0.0, 0.8333, 0.2347], ["N", 1.0, 0.3333, 0.2347], ["H", 0.3333, 1.0, 0.2564], ["H", 0.1667, 0.1667, 0.2564], ["H", 0.3333, 0.5, 0.2564], ["H", 0.5, 0.8333, 0.2564], ["H", 0.6667, 0.6667, 0.2564], ["H", 0.6667, 0.1667, 0.2564], ["H", 0.8333, 0.5, 0.2564], ["H", 0.0, 0.8333, 0.2564], ["H", 1.0, 0.3333, 0.2564], ["N", 0.8108, 0.3339, 0.6932], ["O", 0.3729, 0.4096, 0.8554], ["Si", 0.7302, 0.6061, 0.832], ["Si", 0.9663, 0.4703, 0.7026], ["Si", 0.7406, 0.1363, 0.8498], ["O", 0.9637, 0.6109, 0.6894], ["O", 0.667, 0.8065, 0.7758], ["O", 0.8584, 0.2627, 0.8294], ["Si", 0.3887, 0.2747, 0.8635], ["O", 0.5125, 0.5714, 0.7027], ["O", 0.0648, 0.6045, 0.8569], ["O", 0.896, 0.1527, 0.7117], ["Ca", 0.0028, 0.7318, 0.9361], ["O", 0.794, 0.6736, 0.8631], ["Si", 0.908, 0.724, 0.6965], ["O", 0.3817, 0.3345, 0.73], ["O", 0.1004, 0.4658, 0.6843], ["Si", 0.653, 0.1372, 0.648], ["Si", 0.2993, 0.4744, 0.7844], ["O", 0.9714, 0.1278, 0.9167], ["O", 0.4362, 0.4761, 0.9617], ["O", 0.3647, 0.1439, 0.9642], ["O", 0.5276, 0.8541, 0.9117], ["N", 0.0345, 0.8739, 0.6826], ["O", 0.8537, 0.1659, 0.9615], ["Si", 0.6029, 0.2855, 0.8302], ["N", 0.1354, 0.3178, 0.6383], ["Si", 0.5455, 0.8899, 0.6687], ["O", 0.1265, 0.2717, 0.9627], ["O", 0.3907, 0.9425, 0.7602], ["O", 0.0309, 0.5152, 0.9579], ["Ca", 0.5279, 0.8698, 0.743], ["O", 0.67, 0.3353, 0.9569], ["N", 0.9635, 0.9854, 0.9622], ["N", 0.5112, 0.9714, 0.6388], ["O", 0.71, 0.4492, 0.836], ["N", 0.6744, 0.0602, 0.6786], ["O", 0.0954, 0.1028, 0.8171], ["Si", 0.1351, 0.4692, 0.6499], ["Ca", 0.503, 0.1755, 0.7513], ["N", 0.6342, 0.5376, 0.7571], ["Ca", 0.0873, 0.9592, 0.7332], ["N", 0.6712, 0.8511, 0.9593], ["O", 0.647, 0.1098, 0.7333], ["Ca", 0.0961, 0.4407, 0.8379], ["O", 0.2803, 0.8715, 0.8116], ["Si", 0.2231, 0.9711, 0.8855], ["N", 0.5486, 0.4991, 0.6434], ["Si", 0.9843, 0.1409, 0.951], ["O", 0.2777, 0.6074, 0.6384], ["Ca", 0.8173, 0.9134, 0.8117], ["Si", 0.266, 0.9233, 0.7809], ["O", 0.106, 0.8267, 0.7702], ["Si", 0.5297, 0.8581, 0.9462], ["O", 0.9838, 0.3652, 0.9093], ["Ca", 0.4904, 0.3359, 0.9342], ["O", 0.493, 0.3038, 0.8892], ["O", 0.3212, 0.0806, 0.7145], ["Si", 0.3957, 0.5665, 0.9407], ["Si", 0.0305, 0.8748, 0.6471], ["O", 0.2902, 0.0883, 0.782], ["O", 0.8479, 0.7041, 0.8087], ["Si", 0.3384, 0.2253, 0.7022], ["O", 0.5126, 0.6179, 0.9159], ["Si", 0.0963, 0.5017, 0.9278], ["Si", 0.7593, 0.1731, 0.7077], ["Si", 0.8295, 0.3198, 0.7992], ["O", 0.6165, 0.1755, 0.8514], ["Ca", 0.814, 0.4911, 0.654], ["O", 0.0041, 0.4801, 0.6349], ["O", 0.9459, 0.9558, 0.8586], ["Si", 0.8694, 0.8208, 0.882], ["Ca", 0.2817, 0.9069, 0.6793], ["N", 0.0474, 0.8263, 0.8878], ["Ca", 0.0557, 0.7176, 0.8183], ["O", 0.7522, 0.6469, 0.6808], ["O", 0.8932, 0.7324, 0.6336], ["N", 0.0429, 0.0319, 0.6364], ["N", 0.2309, 0.1168, 0.8689], ["Si", 0.5974, 0.6224, 0.672], ["Si", 0.4308, 0.5629, 0.8387], ["N", 0.3102, 0.5544, 0.815], ["O", 0.6861, 0.9902, 0.835], ["Si", 0.556, 0.7448, 0.891], ["O", 0.1994, 0.8622, 0.9625], ["O", 0.12, 0.642, 0.9111], ["Si", 0.4972, 0.5041, 0.7356], ["N", 0.6197, 0.2742, 0.6378], ["N", 0.2867, 0.8694, 0.8733], ["N", 0.9587, 0.4901, 0.7959], ["O", 0.8779, 0.2643, 0.7717], ["O", 0.167, 0.8645, 0.6353], ["O", 0.1483, 0.4198, 0.7686], ["Si", 0.0871, 0.1098, 0.853], ["Ca", 0.8773, 0.6189, 0.7629], ["Si", 0.1311, 0.726, 0.8801], ["O", 0.7987, 0.1605, 0.8828], ["O", 0.4862, 0.2977, 0.6841], ["N", 0.5824, 0.6017, 0.8179], ["O", 0.3974, 0.6992, 0.9592], ["Ca", 0.7207, 0.2045, 0.9306], ["O", 0.4292, 0.8306, 0.6932], ["Ca", 0.9055, 0.0991, 0.6663], ["O", 0.8013, 0.1723, 0.6325], ["Si", 0.3378, 0.9987, 0.9492], ["Si", 0.4955, 0.3205, 0.6498], ["N", 0.3353, 0.2135, 0.6353], ["Si", 0.9672, 0.2257, 0.8915], ["Si", 0.0076, 0.4334, 0.7661], ["O", 0.8167, 0.7025, 0.9642], ["O", 0.3027, 0.0257, 0.9172], ["O", 0.6587, 0.2641, 0.7985], ["N", 0.4886, 0.9837, 0.957], ["Si", 0.1853, 0.1981, 0.65], ["O", 0.0903, 0.1252, 0.7607], ["O", 0.6033, 0.7739, 0.6624], ["Si", 0.5921, 0.6376, 0.7796], ["N", 0.428, 0.5747, 0.7605], ["O", 0.2393, 0.4943, 0.928], ["O", 0.8577, 0.8113, 0.9181], ["Ca", 0.1115, 0.2878, 0.7258], ["O", 0.7191, 0.8321, 0.8831], ["Si", 0.1923, 0.1607, 0.7876], ["Ca", 0.4344, 0.8614, 0.8397], ["N", 0.0066, 0.5063, 0.7364], ["O", 0.299, 0.3267, 0.7902], ["N", 0.0615, 0.2411, 0.8634], ["O", 0.8933, 0.7536, 0.7286], ["N", 0.1944, 0.2077, 0.6862], ["N", 0.4539, 0.6836, 0.863], ["Si", 0.8161, 0.8395, 0.9498], ["O", 0.4441, 0.2453, 0.8325]]}, "structure_after_r2scan": {"lattice_angstrom": [[9.567, 5.524, 0.0], [-9.567, 5.524, 0.0], [0.0, 0.0, 46.998]], "sites_fractional": [["Ga", 0.0003, 0.4987, 0.5961], ["Ga", 0.1692, 0.8378, 0.5967], ["Ga", 0.0074, 0.0085, 0.5967], ["Ga", 0.1637, 0.3311, 0.5976], ["Ga", 0.323, 0.6541, 0.6002], ["Ga", 0.3326, 0.1698, 0.5965], ["Ga", 0.505, 0.5006, 0.602], ["Ga", 0.6648, 0.8331, 0.5915], ["Ga", 0.4937, 0.9884, 0.5988], ["Ga", 0.6571, 0.3196, 0.5971], ["Ga", 0.8433, 0.6786, 0.5962], ["Ga", 0.8314, 0.1709, 0.5944], ["N", 0.1668, 0.6685, 0.5838], ["N", 0.3369, 0.0028, 0.5837], ["N", 0.1683, 0.1712, 0.5816], ["N", 0.3374, 0.4976, 0.5853], ["N", 0.4915, 0.8214, 0.5842], ["N", 0.5025, 0.3381, 0.5834], ["N", 0.6684, 0.6671, 0.5846], ["N", 0.8335, 0.0008, 0.5837], ["N", 0.6586, 0.1575, 0.582], ["N", 0.8292, 0.4984, 0.5857], ["N", 0.0061, 0.8415, 0.5815], ["N", 1.0, 0.3338, 0.5818], ["Ga", 0.1673, 0.6675, 0.5422], ["Ga", 0.3341, 0.001, 0.5423], ["Ga", 0.1674, 0.1679, 0.5413], ["Ga", 0.3345, 0.4995, 0.5433], ["Ga", 0.4967, 0.8317, 0.5418], ["Ga", 0.5002, 0.3346, 0.5423], ["Ga", 0.6659, 0.6643, 0.5419], ["Ga", 0.835, 0.0012, 0.5413], ["Ga", 0.6647, 0.1655, 0.5414], ["Ga", 0.8324, 0.499, 0.5427], ["Ga", 0.0017, 0.835, 0.5411], ["Ga", 0.0011, 0.3338, 0.5412], ["N", 0.0, 0.5, 0.5281], ["N", 0.1667, 0.8333, 0.5281], ["N", 0.0, 0.0, 0.5281], ["N", 0.1667, 0.3333, 0.5281], ["N", 0.3333, 0.6667, 0.5281], ["N", 0.3333, 0.1667, 0.5281], ["N", 0.5, 0.5, 0.5281], ["N", 0.6667, 0.8333, 0.5281], ["N", 0.5, 0.0, 0.5281], ["N", 0.6667, 0.3333, 0.5281], ["N", 0.8333, 0.6667, 0.5281], ["N", 0.8333, 0.1667, 0.5281], ["Ga", 0.0, 0.5, 0.4865], ["Ga", 0.1667, 0.8333, 0.4865], ["Ga", 0.0, 0.0, 0.4865], ["Ga", 0.1667, 0.3333, 0.4865], ["Ga", 0.3333, 0.6667, 0.4865], ["Ga", 0.3333, 0.1667, 0.4865], ["Ga", 0.5, 0.5, 0.4865], ["Ga", 0.6667, 0.8333, 0.4865], ["Ga", 0.5, 0.0, 0.4865], ["Ga", 0.6667, 0.3333, 0.4865], ["Ga", 0.8333, 0.6667, 0.4865], ["Ga", 0.8333, 0.1667, 0.4865], ["N", 0.1667, 0.6667, 0.4729], ["N", 0.3333, 1.0, 0.4729], ["N", 0.1667, 0.1667, 0.4729], ["N", 0.3333, 0.5, 0.4729], ["N", 0.5, 0.8333, 0.4729], ["N", 0.5, 0.3333, 0.4729], ["N", 0.6667, 0.6667, 0.4729], ["N", 0.8333, 1.0, 0.4729], ["N", 0.6667, 0.1667, 0.4729], ["N", 0.8333, 0.5, 0.4729], ["N", 0.0, 0.8333, 0.4729], ["N", 1.0, 0.3333, 0.4729], ["Ga", 0.1667, 0.6667, 0.4312], ["Ga", 0.3333, 1.0, 0.4312], ["Ga", 0.1667, 0.1667, 0.4312], ["Ga", 0.3333, 0.5, 0.4312], ["Ga", 0.5, 0.8333, 0.4312], ["Ga", 0.5, 0.3333, 0.4312], ["Ga", 0.6667, 0.6667, 0.4312], ["Ga", 0.8333, 1.0, 0.4312], ["Ga", 0.6667, 0.1667, 0.4312], ["Ga", 0.8333, 0.5, 0.4312], ["Ga", 0.0, 0.8333, 0.4312], ["Ga", 1.0, 0.3333, 0.4312], ["N", 0.0, 0.5, 0.4176], ["N", 0.1667, 0.8333, 0.4176], ["N", 0.0, 0.0, 0.4176], ["N", 0.1667, 0.3333, 0.4176], ["N", 0.3333, 0.6667, 0.4176], ["N", 0.3333, 0.1667, 0.4176], ["N", 0.5, 0.5, 0.4176], ["N", 0.6667, 0.8333, 0.4176], ["N", 0.5, 0.0, 0.4176], ["N", 0.6667, 0.3333, 0.4176], ["N", 0.8333, 0.6667, 0.4176], ["N", 0.8333, 0.1667, 0.4176], ["Ga", 0.0, 0.5, 0.376], ["Ga", 0.1667, 0.8333, 0.376], ["Ga", 0.0, 0.0, 0.376], ["Ga", 0.1667, 0.3333, 0.376], ["Ga", 0.3333, 0.6667, 0.376], ["Ga", 0.3333, 0.1667, 0.376], ["Ga", 0.5, 0.5, 0.376], ["Ga", 0.6667, 0.8333, 0.376], ["Ga", 0.5, 0.0, 0.376], ["Ga", 0.6667, 0.3333, 0.376], ["Ga", 0.8333, 0.6667, 0.376], ["Ga", 0.8333, 0.1667, 0.376], ["N", 0.1667, 0.6667, 0.3623], ["N", 0.3333, 1.0, 0.3623], ["N", 0.1667, 0.1667, 0.3623], ["N", 0.3333, 0.5, 0.3623], ["N", 0.5, 0.8333, 0.3623], ["N", 0.5, 0.3333, 0.3623], ["N", 0.6667, 0.6667, 0.3623], ["N", 0.8333, 1.0, 0.3623], ["N", 0.6667, 0.1667, 0.3623], ["N", 0.8333, 0.5, 0.3623], ["N", 0.0, 0.8333, 0.3623], ["N", 1.0, 0.3333, 0.3623], ["H", 0.3333, 1.0, 0.3406], ["H", 0.1667, 0.1667, 0.3406], ["H", 0.3333, 0.5, 0.3406], ["H", 0.5, 0.8333, 0.3406], ["H", 0.6667, 0.6667, 0.3406], ["H", 0.6667, 0.1667, 0.3406], ["H", 0.8333, 0.5, 0.3406], ["H", 0.0, 0.8333, 0.3406], ["H", 1.0, 0.3333, 0.3406], ["Ga", 0.0036, 0.4984, 0.9976], ["Ga", 0.1707, 0.8367, 0.0018], ["Ga", 0.9991, 0.9961, 0.0012], ["Ga", 0.1616, 0.3245, 0.0], ["Ga", 0.3377, 0.6699, 0.0012], ["Ga", 0.3359, 0.1646, 0.0017], ["Ga", 0.4927, 0.4981, 0.0004], ["Ga", 0.6684, 0.8373, 0.0004], ["Ga", 0.5015, 0.0019, 0.9989], ["Ga", 0.6676, 0.3342, 0.9954], ["Ga", 0.8286, 0.667, 0.0018], ["Ga", 0.8332, 0.1651, 0.0009], ["N", 0.1684, 0.6662, 0.0125], ["N", 0.3376, 0.9994, 0.0152], ["N", 0.1686, 0.1628, 0.0144], ["N", 0.3258, 0.4976, 0.0134], ["N", 0.5012, 0.8358, 0.0139], ["N", 0.5031, 0.3366, 0.0127], ["N", 0.6591, 0.6646, 0.0141], ["N", 0.8331, 0.0003, 0.0155], ["N", 0.6668, 0.1687, 0.0123], ["N", 0.8359, 0.5001, 0.0114], ["N", 0.0012, 0.8307, 0.0145], ["N", 0.9996, 0.3342, 0.0136], ["Ga", 0.1664, 0.666, 0.0549], ["Ga", 0.3345, 0.0, 0.0559], ["Ga", 0.1669, 0.166, 0.0555], ["Ga", 0.332, 0.4993, 0.0553], ["Ga", 0.5008, 0.8346, 0.0554], ["Ga", 0.5016, 0.3342, 0.0546], ["Ga", 0.6652, 0.6666, 0.0554], ["Ga", 0.8331, 0.0003, 0.0559], ["Ga", 0.6665, 0.1672, 0.0543], ["Ga", 0.8335, 0.4989, 0.054], ["Ga", 0.0003, 0.8335, 0.0557], ["Ga", 0.9999, 0.3338, 0.055], ["N", 0.0, 0.5, 0.0689], ["N", 0.1667, 0.8333, 0.0689], ["N", 0.0, 0.0, 0.0689], ["N", 0.1667, 0.3333, 0.0689], ["N", 0.3333, 0.6667, 0.0689], ["N", 0.3333, 0.1667, 0.0689], ["N", 0.5, 0.5, 0.0689], ["N", 0.6667, 0.8333, 0.0689], ["N", 0.5, 0.0, 0.0689], ["N", 0.6667, 0.3333, 0.0689], ["N", 0.8333, 0.6667, 0.0689], ["N", 0.8333, 0.1667, 0.0689], ["Ga", 0.0, 0.5, 0.1105], ["Ga", 0.1667, 0.8333, 0.1105], ["Ga", 0.0, 0.0, 0.1105], ["Ga", 0.1667, 0.3333, 0.1105], ["Ga", 0.3333, 0.6667, 0.1105], ["Ga", 0.3333, 0.1667, 0.1105], ["Ga", 0.5, 0.5, 0.1105], ["Ga", 0.6667, 0.8333, 0.1105], ["Ga", 0.5, 0.0, 0.1105], ["Ga", 0.6667, 0.3333, 0.1105], ["Ga", 0.8333, 0.6667, 0.1105], ["Ga", 0.8333, 0.1667, 0.1105], ["N", 0.1667, 0.6667, 0.1241], ["N", 0.3333, 1.0, 0.1241], ["N", 0.1667, 0.1667, 0.1241], ["N", 0.3333, 0.5, 0.1241], ["N", 0.5, 0.8333, 0.1241], ["N", 0.5, 0.3333, 0.1241], ["N", 0.6667, 0.6667, 0.1241], ["N", 0.8333, 1.0, 0.1241], ["N", 0.6667, 0.1667, 0.1241], ["N", 0.8333, 0.5, 0.1241], ["N", 0.0, 0.8333, 0.1241], ["N", 1.0, 0.3333, 0.1241], ["Ga", 0.1667, 0.6667, 0.1658], ["Ga", 0.3333, 1.0, 0.1658], ["Ga", 0.1667, 0.1667, 0.1658], ["Ga", 0.3333, 0.5, 0.1658], ["Ga", 0.5, 0.8333, 0.1658], ["Ga", 0.5, 0.3333, 0.1658], ["Ga", 0.6667, 0.6667, 0.1658], ["Ga", 0.8333, 1.0, 0.1658], ["Ga", 0.6667, 0.1667, 0.1658], ["Ga", 0.8333, 0.5, 0.1658], ["Ga", 0.0, 0.8333, 0.1658], ["Ga", 1.0, 0.3333, 0.1658], ["N", 0.0, 0.5, 0.1794], ["N", 0.1667, 0.8333, 0.1794], ["N", 0.0, 0.0, 0.1794], ["N", 0.1667, 0.3333, 0.1794], ["N", 0.3333, 0.6667, 0.1794], ["N", 0.3333, 0.1667, 0.1794], ["N", 0.5, 0.5, 0.1794], ["N", 0.6667, 0.8333, 0.1794], ["N", 0.5, 0.0, 0.1794], ["N", 0.6667, 0.3333, 0.1794], ["N", 0.8333, 0.6667, 0.1794], ["N", 0.8333, 0.1667, 0.1794], ["Ga", 0.0, 0.5, 0.221], ["Ga", 0.1667, 0.8333, 0.221], ["Ga", 0.0, 0.0, 0.221], ["Ga", 0.1667, 0.3333, 0.221], ["Ga", 0.3333, 0.6667, 0.221], ["Ga", 0.3333, 0.1667, 0.221], ["Ga", 0.5, 0.5, 0.221], ["Ga", 0.6667, 0.8333, 0.221], ["Ga", 0.5, 0.0, 0.221], ["Ga", 0.6667, 0.3333, 0.221], ["Ga", 0.8333, 0.6667, 0.221], ["Ga", 0.8333, 0.1667, 0.221], ["N", 0.1667, 0.6667, 0.2347], ["N", 0.3333, 1.0, 0.2347], ["N", 0.1667, 0.1667, 0.2347], ["N", 0.3333, 0.5, 0.2347], ["N", 0.5, 0.8333, 0.2347], ["N", 0.5, 0.3333, 0.2347], ["N", 0.6667, 0.6667, 0.2347], ["N", 0.8333, 1.0, 0.2347], ["N", 0.6667, 0.1667, 0.2347], ["N", 0.8333, 0.5, 0.2347], ["N", 0.0, 0.8333, 0.2347], ["N", 1.0, 0.3333, 0.2347], ["H", 0.3333, 1.0, 0.2564], ["H", 0.1667, 0.1667, 0.2564], ["H", 0.3333, 0.5, 0.2564], ["H", 0.5, 0.8333, 0.2564], ["H", 0.6667, 0.6667, 0.2564], ["H", 0.6667, 0.1667, 0.2564], ["H", 0.8333, 0.5, 0.2564], ["H", 0.0, 0.8333, 0.2564], ["H", 1.0, 0.3333, 0.2564], ["N", 0.8071, 0.3291, 0.6917], ["O", 0.3669, 0.4045, 0.8547], ["Si", 0.7273, 0.605, 0.8315], ["Si", 0.9616, 0.4651, 0.7023], ["Si", 0.7348, 0.1325, 0.8501], ["O", 0.9605, 0.607, 0.6894], ["O", 0.6638, 0.8048, 0.7758], ["O", 0.8545, 0.258, 0.8298], ["Si", 0.3851, 0.2714, 0.8628], ["O", 0.5115, 0.5684, 0.7025], ["O", 0.0642, 0.6024, 0.8567], ["O", 0.895, 0.1544, 0.7122], ["Ca", 0.0025, 0.7328, 0.935], ["O", 0.7906, 0.6717, 0.8628], ["Si", 0.9064, 0.7214, 0.6964], ["O", 0.3798, 0.3318, 0.73], ["O", 0.0975, 0.4623, 0.6843], ["Si", 0.6544, 0.1359, 0.6484], ["Si", 0.2968, 0.4747, 0.7844], ["O", 0.97, 0.1261, 0.9166], ["O", 0.4331, 0.4726, 0.9617], ["O", 0.3638, 0.1425, 0.9639], ["O", 0.525, 0.8499, 0.9117], ["N", 0.0338, 0.8707, 0.6827], ["O", 0.8524, 0.1651, 0.9614], ["Si", 0.6014, 0.2848, 0.8305], ["N", 0.1341, 0.3168, 0.6382], ["Si", 0.545, 0.8873, 0.6685], ["O", 0.1253, 0.2713, 0.9627], ["O", 0.3889, 0.9408, 0.7604], ["O", 0.0306, 0.5127, 0.9579], ["Ca", 0.5267, 0.8675, 0.743], ["O", 0.6671, 0.3305, 0.9566], ["N", 0.9632, 0.985, 0.962], ["N", 0.513, 0.9704, 0.6386], ["O", 0.7081, 0.4487, 0.8358], ["N", 0.6755, 0.0558, 0.6785], ["O", 0.0929, 0.1002, 0.8169], ["Si", 0.1336, 0.4679, 0.65], ["Ca", 0.5004, 0.1739, 0.7517], ["N", 0.6326, 0.5364, 0.757], ["Ca", 0.0841, 0.9561, 0.7332], ["N", 0.6707, 0.8504, 0.9593], ["O", 0.6435, 0.1095, 0.733], ["Ca", 0.094, 0.4374, 0.8377], ["O", 0.2753, 0.8706, 0.8116], ["Si", 0.2221, 0.9681, 0.8849], ["N", 0.5482, 0.4964, 0.6433], ["Si", 0.9833, 0.1403, 0.9508], ["O", 0.2762, 0.6063, 0.6383], ["Ca", 0.8121, 0.9111, 0.8117], ["Si", 0.2633, 0.922, 0.7807], ["O", 0.104, 0.8243, 0.7697], ["Si", 0.5287, 0.856, 0.9459], ["O", 0.9805, 0.3616, 0.9094], ["Ca", 0.4884, 0.3343, 0.9329], ["O", 0.4905, 0.3027, 0.8885], ["O", 0.318, 0.0776, 0.7143], ["Si", 0.3937, 0.5636, 0.9405], ["Si", 0.0299, 0.8736, 0.6474], ["O", 0.2869, 0.0866, 0.7816], ["O", 0.8456, 0.7032, 0.8084], ["Si", 0.3358, 0.223, 0.7023], ["O", 0.512, 0.6152, 0.9163], ["Si", 0.0938, 0.4993, 0.9274], ["Si", 0.7563, 0.1709, 0.7076], ["Si", 0.8268, 0.3159, 0.7996], ["O", 0.6162, 0.1786, 0.8524], ["Ca", 0.8104, 0.4878, 0.6546], ["O", 0.0035, 0.48, 0.6349], ["O", 0.9437, 0.9541, 0.8584], ["Si", 0.8676, 0.8189, 0.8816], ["Ca", 0.2783, 0.9007, 0.6804], ["N", 0.0458, 0.8232, 0.8876], ["Ca", 0.0519, 0.7153, 0.8181], ["O", 0.7513, 0.6457, 0.6804], ["O", 0.8934, 0.7315, 0.6335], ["N", 0.0418, 0.0304, 0.6366], ["N", 0.2285, 0.1135, 0.8687], ["Si", 0.5957, 0.6197, 0.6719], ["Si", 0.4279, 0.5595, 0.8386], ["N", 0.3088, 0.5557, 0.815], ["O", 0.6778, 0.9861, 0.8352], ["Si", 0.5544, 0.7413, 0.8908], ["O", 0.1974, 0.8617, 0.9625], ["O", 0.1174, 0.6391, 0.9109], ["Si", 0.4954, 0.5017, 0.7357], ["N", 0.6175, 0.2711, 0.6378], ["N", 0.2862, 0.8668, 0.8731], ["N", 0.9545, 0.4865, 0.796], ["O", 0.876, 0.2592, 0.7725], ["O", 0.1673, 0.8641, 0.6355], ["O", 0.1464, 0.4213, 0.7683], ["Si", 0.085, 0.1076, 0.8527], ["Ca", 0.8733, 0.6152, 0.7627], ["Si", 0.1308, 0.7242, 0.8796], ["O", 0.7952, 0.1554, 0.8831], ["O", 0.4831, 0.2949, 0.684], ["N", 0.5795, 0.5999, 0.8177], ["O", 0.3974, 0.6964, 0.9594], ["Ca", 0.7205, 0.2024, 0.9291], ["O", 0.4285, 0.827, 0.6928], ["Ca", 0.911, 0.1069, 0.6672], ["O", 0.8029, 0.174, 0.6325], ["Si", 0.3365, 0.9972, 0.9487], ["Si", 0.4937, 0.3176, 0.6498], ["N", 0.3336, 0.2122, 0.6352], ["Si", 0.9644, 0.2222, 0.8912], ["Si", 0.0028, 0.4293, 0.7663], ["O", 0.8176, 0.7026, 0.9641], ["O", 0.3015, 0.0236, 0.9169], ["O", 0.656, 0.2598, 0.7989], ["N", 0.4862, 0.9806, 0.9569], ["Si", 0.1841, 0.1968, 0.6502], ["O", 0.0865, 0.1221, 0.7605], ["O", 0.6009, 0.7696, 0.6617], ["Si", 0.5892, 0.6355, 0.7795], ["N", 0.4252, 0.5724, 0.7602], ["O", 0.2374, 0.4922, 0.9278], ["O", 0.8562, 0.8099, 0.9179], ["Ca", 0.11, 0.2873, 0.7267], ["O", 0.7174, 0.8306, 0.8833], ["Si", 0.189, 0.1591, 0.7873], ["Ca", 0.4247, 0.8464, 0.8386], ["N", 0.9978, 0.4985, 0.7362], ["O", 0.2941, 0.3254, 0.79], ["N", 0.0588, 0.2384, 0.8632], ["O", 0.8897, 0.751, 0.7284], ["N", 0.1925, 0.207, 0.6861], ["N", 0.4505, 0.6776, 0.8634], ["Si", 0.816, 0.839, 0.9494], ["O", 0.442, 0.243, 0.832]]}, "definitions": "The barrier for holes is the channel's valence edge less the insulator's, and that for electrons is the insulator's conduction edge less the channel's. By our own rule, the glass's valence edge passes over one filled level for every 20 anions, which in oxides usually puts it 0.2 to 0.7 eV under the highest, and with nitrogen can put it further. Its conduction edge passes over up to as many empty levels that are spread over fewer than ten atoms.", "run_times": ["r²SCAN and HSE06 on the channel's crystal (4 atoms): 11 s on 16 vCPUs (Intel Xeon).", "melt, quench and vibrations of the glass with PET-MAD, 6 runs (124 atoms): 1,446 to 1,558 s each on 4 vCPUs (Intel Xeon).", "r²SCAN relaxation of the glass in the DFT code, 6 runs (124 atoms): 259 to 602 s each on 16 vCPUs (Intel Xeon).", "levels of the glass in the DFT code, once with HSE06 and twice with dielectric-dependent PBE0, 6 runs (124 atoms): 374 to 1,084 s each on 16 vCPUs (Intel Xeon).", "melt and quench of the insulator on the channel with PET-MAD, 10 runs (300 atoms): 548 to 1,594 s each on 16 vCPUs (AMD EPYC, Intel Xeon).", "r²SCAN relaxation of the stack in the DFT code, 10 runs (390 atoms): 411 to 1,501 s each on 16 vCPUs (Intel Xeon)."]}